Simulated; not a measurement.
{"formula": "Ba3AlF9", "space_group": "Pnma", "property": "point defect", "of": {"defect": "Eu on Ba's site", "site": ["Ba", "4c", 0.1699, 0.25, 0.5429]}, "method": {"name": "r²SCAN supercell at one k-point, searched from several starting structures in PBEsol, corrected for its size, and set against HSE06's band edges", "program": "VASP 6.6.1, with our DFT code for the band edges and the permittivity, and pydefect 0.10.1 for the correction", "known_error": "Levels of a 4f shell weren't checked against measurement, but in r²SCAN Eu's lay 1.1 and 2.9 eV nearer the valence band, in two crystals, than an empirical model of spectra puts them; formation energies were 0.5 eV off for Schottky and Frenkel pairs, nearly all in halides, and a like calculation of neutral oxygen vacancies was 0.8 eV off."}, "notes": ["Each charge's spin was set by Hund's rule. Only the nearest neighbours are listed, so longer bonds may be left out.", "The remaining notes are on the crystal's structure and ground state.", "The gap of a halide in r²SCAN is typically 25 to 35% too narrow, by our tests."], "caution": "Some of these results are doubtful; see the notes after them.", "structure": {"cell": {"a": 10.072, "b": 5.543, "c": 14.835}, "sites": [["Ba", "4c", 0.053, 0.25, 0.1015], ["Ba", "4c", 0.1699, 0.25, 0.5429], ["Ba", "4c", 0.2653, 0.25, 0.8202], ["Al", "4c", 0.4788, 0.25, 0.1682], ["F", "4c", 0.1381, 0.25, 0.275], ["F", "4c", 0.3281, 0.25, 0.1011], ["F", "4c", 0.3601, 0.25, 0.6523], ["F", "8d", 0.0458, 0.0179, 0.4071], ["F", "8d", 0.0812, 0.5192, 0.7413], ["F", "8d", 0.1491, 0.0032, 0.9567]], "relaxed_in": "r²SCAN", "starting_structure": "a measured one from the Crystallography Open Database"}, "values": {"stable_charges": null, "transition_levels": null, "formation_energy_with_fermi_level_at_valence_band_top_eV": null, "formation_energy_with_fermi_level_in_mid_gap_eV": null}, "ground_state": {"method": "r²SCAN", "program": "our DFT code", "energy_above_hull_meV_per_atom": 8, "magnetic_order": "none"}, "notes_on_the_results": {"notes": ["Charges from +3 to −1 were calculated, in a supercell of 104 atoms whose images lie 11.1 Å apart. There, at one mean-value k-point, away from Γ, VASP relaxed 19 defect structures with PBEsol, and then, with r²SCAN, the best at each charge that the defect held. A relaxation stops, often at its first step in the second functional, once it is predicted to gain under 4 meV more in the first or 8 meV in the second, and that gain is counted. One that runs out of steps may have up to 50 meV left. The size correction (after Kumagai and Oba) uses a static permittivity of 8 to 55 by axis. Of two sites it is on the one that is lowest at a charge of +1, by 0.14 eV in PBEsol. Its other charges were started only there, and on another site its levels may differ.", "The band edges are HSE06's, by our DFT code, 8.9 eV apart. Aligned by the mean electrostatic potential, HSE06's valence-band top lies 1.06 eV below r²SCAN's, and its conduction-band bottom 0.29 eV above r²SCAN's, whose gap is 7.61 eV with the supercell's settings. Unless it is said below, a deep level stays put while those edges move, so its depth changes by that edge's shift.", "The defect's levels aren't settled, since at a charge of +3 a run didn't finish or didn't settle.", "The study goes on without counting those runs of the defect, so none of the numbers below is settled. That leaves no calculated state at a charge of +3, though one there may be stable. It may lie far lower, so any formation energy below may be far too high, and any charge beyond those that were calculated is a guess. As the Fermi level rises through the gap, the defect's charge goes from +1 to 0, then −1. (+1/0) lies 4.46 eV above the valence-band top and 4.49 eV below the conduction-band bottom. (0/−1) lies 8.66 eV above the valence-band top and 0.29 eV below the conduction-band bottom.", "At a charge of +1, with six unpaired electrons and 99% of the atoms' spin on one Eu, it has 9 F at 2.19 to 2.99 Å, where Ba had 9 F at 2.51 to 2.90 Å. At a charge of 0, with seven unpaired electrons and 99% of the atoms' spin on one Eu, it has 9 F at 2.36 to 2.95 Å, where Ba had 9 F at 2.51 to 2.90 Å. At a charge of −1, with eight unpaired electrons and 97% of the atoms' spin on one Eu, it has 9 F at 2.48 to 3.00 Å, where Ba had 9 F at 2.51 to 2.90 Å.", "Formation energy, not settled: −0.09 eV with the Fermi level in mid-gap (−4.55 eV at the valence-band top and −0.38 eV at the conduction-band bottom), under the conditions of growth that favour the defect most, with chemical potentials, counted from the elements at 0 K, of −1.54 eV for Eu and −1.83 eV for Ba, in equilibrium with solid BaF₂ from the Materials Project and solid EuF₂ from the Materials Project. Where the energy is below zero, the defect would form until it had moved the Fermi level. These energies put the crystal 8 meV per atom above its competing phases of other formulas, which is within the functional's error, so it is taken as level with them, which narrows the chemical potentials' range or fixes them.", "At a charge of +1 the defect can capture an electron from the conduction-band bottom, which frees 4.49 eV. Its luminescence isn't settled, since its levels aren't, so these numbers are only for information. The atoms then move, by 3.6 amu^½ Å in mass-weighted distance, and give 1.79 eV to phonons, so the emission peaks at 2.70 eV. Of that relaxation, 0.62 eV is the correction for the cell's size, mostly for the ions' polarisation beyond it. The motion and its forces are only those within the cell. By the forces that set off that motion, the phonons' mean energy is 47 meV, and so the Huang–Rhys factor is 38. That makes the band 0.68 eV wide at half its height in the cold, and 0.80 eV at 300 K. The two states' parabolas cross 1.0 eV up, which is the classical barrier to capture without light. Any error in HSE06's gap passes into these energies.", "At a charge of +3 at least one starting structure didn't settle, or rearranged the whole cell, and is left out. It didn't settle on every site, so a lower one may have been missed. Where Eu has a partly filled d or f shell, its levels are less sure, since r²SCAN misplaces such a shell. Spin–orbit coupling is left out, though it is strong in the f shell of Eu."]}, "run_times": {"this_property": ["Our DFT code, r²SCAN single point (52 atoms, 12 k-points): 26 s on 4 vCPUs (AMD EPYC).", "Our DFT code, HSE06 single point (52 atoms, 8 k-points): 2.5 min on 32 vCPUs (AMD EPYC).", "Our DFT code, r²SCAN single point with band energies (52 atoms, 30 k-points, bands at 4 k-points): 21 s on 16 vCPUs (AMD EPYC).", "Our DFT code, r²SCAN DFPT Γ-point phonons, permittivity and Born charges with their ground state (52 atoms, 12 k-points, further k-points of its own for the field's response): 3.6 min on 16 vCPUs (AMD EPYC).", "pydefect, finite-size charge corrections, 15 runs: 2 to 4 s each on 4 vCPUs, summing to 37 s.", "Its runs, timed or not, include those on the perfect crystal, and any on an element, but not those behind its hull of competing phases."]}}